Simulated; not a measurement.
{"formula": "NiO2", "space_group": "P-3m1", "property": "point defect", "of": {"defect": "Gd on Ni's site"}, "method": {"name": "DD-RSH-CAM supercell at one k-point, with the atoms held where r²SCAN+rVV10 left them after a search in PBEsol, and corrected for its size, with the 4f electrons of Gd held in the core, as many as Gd³⁺ has", "program": "VASP 6.6.1, with our DFT code for the band gap and the permittivities, and pydefect 0.10.1 for the correction", "known_error": "This sort of defect wasn't checked systematically, but donors' levels deeper than 0.1 eV were 0.4 eV from measured ones on average, and anion vacancies' 0.2 eV; any level at which the 4f shell of Gd gains or loses an electron is missing, and so is any charge that needs one."}, "notes": ["Charges from +3 to −1 were calculated, in a supercell of 72 atoms whose images lie 9.6 Å apart. There, at one mean-value k-point, away from Γ, VASP relaxed 17 defect structures with PBEsol, and then, with r²SCAN+rVV10, the best at each charge that the defect held. A relaxation stops, often at its first step in the second functional, once it is predicted to gain under 4 meV more in the first or 8 meV in the second, and that gain is counted. One that runs out of steps may have up to 50 meV left. The size correction (after Kumagai and Oba) uses a static permittivity of 4.5 to 17.9 by axis.", "VASP then ran DD-RSH-CAM on four of the defect's structures and on the perfect cell, with the atoms held. Those are the states that were stable in r²SCAN or might become so, and the hybrid hasn't tested any other charge. The valence-band top is the perfect cell's highest level, moved by r²SCAN's step from its k-point to the true top, and the gap of 2.9 eV is DD-RSH-CAM's by our DFT code. DD-RSH-CAM's share of exact exchange falls from 100% at short range to 10% at long range, which is the inverse of the crystal's electronic permittivity, and is half way between at 0.3 Å. Where a band edge is made of d levels whose shell isn't full, DD-RSH-CAM's gap can be far too wide: by 1 to 3 eV in the monoxides from MnO to NiO (Liu et al., 2020, J. Phys.: Condens. Matter 32, 015502). In our tests it is 0.7 eV too wide in TiO₂, whose shell is empty, and in LiCoO₂, whose cobalt has no moment, it is 6.5 eV where HSE06 gives 4.2.", "The host's Ni may turn high-spin beside a defect, which wasn't sought, so lower states may have been missed.", "The remaining notes are on the crystal's structure and ground state.", "The gap in r²SCAN+rVV10 is typically 20 to 30% too narrow, by our tests."], "caution": "Some of these results are doubtful; see the notes after them.", "values": {"stable_charges": null, "transition_levels": null}, "structure": {"cell": {"a": 2.772, "c": 4.335}, "sites": [["Ni", "1a", 0, 0, 0], ["O", "2d", "1/3", "2/3", 0.2168]], "relaxed_in": "r²SCAN+rVV10", "starting_structure": "a calculated one from the Materials Project"}, "ground_state": {"method": "r²SCAN+rVV10", "program": "our DFT code", "energy_above_hull_meV_per_atom": 19, "magnetic_order": "none"}, "notes_on_the_results": {"notes": ["Its levels in DD-RSH-CAM aren't settled, since not every run finished soundly.", "Counting from the valence-band top, the study from r²SCAN+rVV10's energies, in HSE06's gap of 2.5 eV, has (+2/+1) at 1.19 eV; (+1/0) at 1.64 eV; (0/−1) at 1.67 eV. That puts (+2/+1) 1.29 eV, (+1/0) 0.84 eV and (0/−1) 0.82 eV below HSE06's conduction-band bottom.", "These further numbers aren't settled. By DD-RSH-CAM's own states, at +1, 0 and −1, (+1/0) lies 0.88 eV above the valence-band top."]}, "run_times": {"this_property": ["Our DFT code, r²SCAN DFPT permittivity and Born charges with their ground state (3 atoms, 847 k-points, further k-points of its own for the field's response): 15 s on 4 vCPUs (AMD EPYC).", "Our DFT code, RPA@r²SCAN dielectric matrix at one q-point with its ground state (3 atoms, 18 k-points, 259 empty bands, 150 eV screening cutoff): 2 s on 4 vCPUs (AMD EPYC).", "Our DFT code, DD-RSH-CAM single point (3 atoms, 600 k-points): 10 s on 16 vCPUs (AMD EPYC).", "Our DFT code, DD-RSH-CAM's screened stand-in single point with band energies (3 atoms, 600 k-points, bands at 5 k-points): 26 s on 16 vCPUs (AMD EPYC).", "Our DFT code, r²SCAN single point, 2 runs (3 atoms): 4 s (384 k-points) and 4 s (1,521 k-points) on 4 vCPUs (AMD EPYC).", "Our DFT code, r²SCAN single point with band energies, 3 runs (3 atoms): from 4 s (384 k-points, bands at 256 k-points) to 4 s (756 k-points, bands at 4 k-points) on 4 vCPUs (AMD EPYC), summing to 12 s.", "Our DFT code, HSE06 single point with band energies (3 atoms, 600 k-points, bands at 5 k-points): 29 s on 16 vCPUs (AMD EPYC).", "Our DFT code, r²SCAN DFPT Γ-point phonons, permittivity and Born charges with their ground state (3 atoms, 847 k-points, further k-points of its own for the field's response): 17 s on 4 vCPUs (AMD EPYC).", "pydefect, finite-size charge corrections, 20 runs: 2 to 3 s each on 4 vCPUs, summing to 45 s.", "Its runs, timed or not, include those on the perfect crystal, and the semilocal search for the defect's structures."]}}